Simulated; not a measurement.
{"formula": "CuSiO3", "space_group": "R-3", "property": "Raman spectrum", "method": {"name": "harmonic modes at Γ, from force constants by displacements in r²SCAN", "program": "The DFT code, with our own scripts for the modes and their symmetries", "known_error": "In our tests on 11 magnets with a gap, ten of them with a U, half of 62 measured Raman lines were met within 1.2%, and nine in ten within 3.8%."}, "notes": ["Only a few kinds of bond are examined in naming a mode's motion, so it may also stretch others.", "At third order the DFT code takes a magnet only in a GGA without a U, whose gap is usually far too narrow, and the response may then be several times too large.", "Scattering by magnons is left out.", "The remaining notes are on the crystal's structure and ground state.", "r²SCAN can choose the wrong magnetic order, or give one to a crystal that really has none."], "caution": "The crystal's structure or ground state is in some doubt; see the notes after the results.", "structure": {"cell": {"a": 14.459, "c": 7.736}, "sites": [["Cu", "18f", 0.0102, 0.4089, 0.4448], ["Si", "18f", 0.0423, 0.825, 0.5372], ["O", "18f", 0.0166, 0.7173, 0.4304], ["O", "18f", 0.0573, 0.5543, 0.375], ["O", "18f", 0.0707, 0.1817, 0.4155]], "relaxed_in": "r²SCAN", "starting_structure": "a measured one from the Crystallography Open Database"}, "values": {"lines_allowed_by_symmetry": 30, "strongest_line_cm-1": null, "strongest_line_percent_of_area": null, "strongest_line_efficiency_1e-9_per_cm_per_sr": null, "total_efficiency_1e-9_per_cm_per_sr": null, "lines": [{"frequency_cm-1": 87, "symmetry": "Ag", "kinetic_energy_and_motion": "O 48%, Cu 32%, Si 20%"}, {"frequency_cm-1": 95, "symmetry": "Eg", "kinetic_energy_and_motion": "O 57%, Cu 26%, Si 18%; bends Si₆O₁₈ groups"}, {"frequency_cm-1": 122, "symmetry": "Ag", "kinetic_energy_and_motion": "Cu 88%"}, {"frequency_cm-1": 139, "symmetry": "Eg", "kinetic_energy_and_motion": "Cu 82%"}, {"frequency_cm-1": 182, "symmetry": "Ag", "kinetic_energy_and_motion": "O 54%, Cu 30%, Si 16%"}, {"frequency_cm-1": 193, "symmetry": "Eg", "kinetic_energy_and_motion": "O 57%, Cu 36%"}, {"frequency_cm-1": 208, "symmetry": "Eg", "kinetic_energy_and_motion": "O 50%, Cu 38%"}, {"frequency_cm-1": 211, "symmetry": "Ag", "kinetic_energy_and_motion": "Cu 47%, O 42%"}, {"frequency_cm-1": 220, "symmetry": "Eg", "kinetic_energy_and_motion": "O 66%, Cu 21%; bends Si₆O₁₈ groups"}, {"frequency_cm-1": 241, "symmetry": "Ag", "kinetic_energy_and_motion": "O 65%, Cu 21%; bends Si₆O₁₈ groups"}, {"frequency_cm-1": 296, "symmetry": "Eg", "kinetic_energy_and_motion": "O 49%, Cu 43%; bends Si₆O₁₈ groups"}, {"frequency_cm-1": 304, "symmetry": "Ag", "kinetic_energy_and_motion": "Cu 41%, O 29%, Si 29%"}, {"frequency_cm-1": 329, "symmetry": "Eg", "kinetic_energy_and_motion": "O 57%, Cu 24%, Si 20%; bends Si₆O₁₈ groups"}, {"frequency_cm-1": 364, "symmetry": "Ag", "kinetic_energy_and_motion": "O 77%, Si 18%; bends Si₆O₁₈ groups"}, {"frequency_cm-1": 412, "symmetry": "Ag", "kinetic_energy_and_motion": "O 91%; bends Si₆O₁₈ groups"}, {"frequency_cm-1": 428, "symmetry": "Ag", "kinetic_energy_and_motion": "O 67%, Si 19%; bends Si₆O₁₈ groups"}, {"frequency_cm-1": 458, "symmetry": "Eg", "kinetic_energy_and_motion": "O 63%, Si 24%; bends Si₆O₁₈ groups"}, {"frequency_cm-1": 462, "symmetry": "Eg", "kinetic_energy_and_motion": "O 60%, Si 33%; bends Si₆O₁₈ groups"}, {"frequency_cm-1": 494, "symmetry": "Ag", "kinetic_energy_and_motion": "O 57%, Si 29%; bends Si₆O₁₈ groups"}, {"frequency_cm-1": 541, "symmetry": "Eg", "kinetic_energy_and_motion": "O 88%; bends Si₆O₁₈ groups"}, {"frequency_cm-1": 594, "symmetry": "Ag", "kinetic_energy_and_motion": "O 90%; bends Si₆O₁₈ groups"}, {"frequency_cm-1": 594, "symmetry": "Eg", "kinetic_energy_and_motion": "O 79%; bends Si₆O₁₈ groups"}, {"frequency_cm-1": 676, "symmetry": "Ag", "kinetic_energy_and_motion": "O 67%, Si 33%; stretches Si–O symmetrically"}, {"frequency_cm-1": 775, "symmetry": "Eg", "kinetic_energy_and_motion": "Si 51%, O 48%; stretches Si–O"}, {"frequency_cm-1": 894, "symmetry": "Eg", "kinetic_energy_and_motion": "O 70%, Si 30%; stretches Si–O"}, {"frequency_cm-1": 911, "symmetry": "Ag", "kinetic_energy_and_motion": "O 63%, Si 37%; stretches Si–O antisymmetrically"}, {"frequency_cm-1": 980, "symmetry": "Eg", "kinetic_energy_and_motion": "O 66%, Si 34%; stretches Si–O antisymmetrically"}, {"frequency_cm-1": 995, "symmetry": "Ag", "kinetic_energy_and_motion": "O 74%, Si 26%; stretches Si–O antisymmetrically"}, {"frequency_cm-1": 1006, "symmetry": "Ag", "kinetic_energy_and_motion": "O 67%, Si 33%; stretches Si–O"}, {"frequency_cm-1": 1055, "symmetry": "Eg", "kinetic_energy_and_motion": "O 79%, Si 21%; stretches Si–O"}], "optical_modes_by_where_symmetry_allows_them": {"Raman": "15Ag + 15Eg", "infrared": "14Au + 14Eu"}}, "ground_state": {"method": "r²SCAN", "program": "dft", "energy_above_hull_meV_per_atom": 50, "magnetic_order": "antiferromagnetic"}, "notes_on_the_results": {"notes": ["The run for the Raman lines' strengths gave no result.", "A separate calculation of its harmonic spectrum, by frozen waves, found no imaginary mode at its own wavevectors.", "The remaining notes are on the crystal's structure and ground state.", "Without a U, the gap in r²SCAN of a compound with moments on an open d shell can be several times too narrow."]}, "run_times": {"this_property": ["r²SCAN finite-difference Γ-point phonons with their ground state (60 atoms, 3×3×3 k-mesh, spin-polarised): 3.5 h on 16 vCPUs (AMD EPYC).", "PBEsol single point (60 atoms, 3×3×3 k-mesh, spin-polarised): 14 s on 16 vCPUs (AMD EPYC).", "PBEsol DFPT Raman tensors and χ⁽²⁾ with their ground state, stopped by an error (60 atoms, 3×3×3 k-mesh, spin-polarised): 45 min on 16 vCPUs (AMD EPYC).", "Together these used 68 vCPU-hours."]}}